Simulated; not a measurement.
{"material": "amorphous SiO₂/largely crystalline HfO₂ with an oxide layer of 75% La and 25% Lu", "family": "dipole layers between amorphous silica and largely crystalline hafnia", "design": {"dopant": "Lu", "codopant": "La", "share": 75}, "added_cations_1e14_per_cm2": {"La": 5.44, "Lu": 1.81}, "method": "Learned potentials made this structure. NEP89 quenched the two films, and PET-MAD relaxed them, and then, with every mass set to 25 u, melted the middle of the stack at 5000 K, held it at 3200 K for 4.5 ps, cooled it to 1400 K in 9 ps and then to 100 K, and relaxed it. r²SCAN at 500 eV (PAW, Γ point, dipole correction) then relaxed it for up to 12 steps, towards 0.12 eV/Å. Atoms tagged 0 stayed where the potentials put them, and those tagged 2 moved as one body. The undoped stacks' and crystalline oxides' values were calculated beforehand in the DFT code, with the same PAW files. A threshold shift is the vacuum step of a blank, which is the same stack with a layer of HfO₂, less this stack's.", "check_against_measurements": "This method missed its check: for six elements, differences between mean shifts were 0.32 V off, where 0.25 was allowed and predicting no change gives 0.44. That supports a large change's direction, and not its size. The other quantities are unchecked. No measured shift was compared for Lu.", "limits": "There is no silicon channel, gate metal or fixed charge, and the layer was put at the interface by hand. The potentials have no explicit long-range electrostatics. PET-MAD's energies favour large dipoles more than r²SCAN's do, so it probably exaggerates differences between layers. The slab's free faces can set its gap. The melt's height is fixed by an assumed volume for each oxide, which the added thickness mostly repeats.", "note": "This is one small glass. Its step scatters from glass to glass by 0.6 to 1.2 V, depending on the layer, so only the mean of many is a prediction. A state's shares are as the DFT code divides it among the atoms, and another division would give other shares.", "zero_of_the_shifts": "The blank only adds HfO₂ to HfO₂, which should shift nothing, yet its vacuum step lies 0.26 ± 0.05 V from that of the stack with no layer, for an unknown cause. So the zero of these shifts is unsure by about that much, and those from the blank were mostly more negative than the measured ones.", "threshold_shift_of_all_cells_V": {"mean": -0.518, "standard_error": 0.065, "cells": 128, "mean_from_the_stack_with_no_layer": -0.254}, "r2SCAN": {"vacuum_step_hafnia_less_silica_eV": -1.333, "slab_gap_eV": 3.933, "highest_filled_state_shares": {"O": 0.92, "Si": 0.0, "Hf": 0.02, "La": 0.02, "Lu": 0.04}, "lowest_empty_state_shares": {"O": 0.39, "Si": 0.0, "Hf": 0.58, "La": 0.02, "Lu": 0.0}, "threshold_shift_V": 0.231, "largest_force_left_eV_per_angstrom": 0.274, "dopants": {"La": {"effective_coordination_number": 5.3, "oxygen_bond_angstrom": 2.416, "share_of_its_oxygens_on_Si": 0.48, "share_of_its_oxygens_on_Hf": 0.52}, "Lu": {"effective_coordination_number": 5.08, "oxygen_bond_angstrom": 2.187, "share_of_its_oxygens_on_Si": 0.3, "share_of_its_oxygens_on_Hf": 0.6}}, "Si_O_Si_bridges": 42, "oxygens_on_one_Si": 12, "O_O_bonds": 0}, "structure_from_the_learned_potentials": {"cell_angstrom": [10.5, 10.5, 29.0], "elements": "O Si O Si O O Si Si O Si O Si O O O O Si O O O O Si Si O O O Si O O O O O Si O O O O Si O O O O Si O O Si Si Si O O O Si O O Si O O O O O O Si Si O O O O O Si Si Si Si O O O O O Hf O Hf O Hf O O O O Hf O O O Hf O O O Hf Hf O O O O O Hf O O O Hf O O O O O Hf Hf Hf Hf Hf Hf O O Hf O O O O Hf Hf O Hf O O Hf O Hf O O O O Hf Hf Hf O O O O O O O O La O O La O O Lu O La La O O La La O Lu", "tags": "11000111100000111010100001100110101010001001010000001100100111111111110012121112111122121221121111122122122212211212212221221212222211112212121111111111111111111111", "positions_angstrom": [[2.224, 1.592, 10.372], [6.256, 3.618, 10.646], [5.775, 4.204, 5.343], [0.482, 7.724, 5.986], [7.397, 4.171, 7.353], [4.835, 2.848, 10.989], [5.478, 9.312, 10.798], [2.128, 6.893, 11.964], [7.044, 3.481, 15.882], [7.151, 4.893, 5.906], [1.87, 5.605, 8.222], [2.647, 4.184, 8.232], [4.549, 8.046, 6.244], [10.038, 4.964, 7.218], [6.97, 2.741, 9.475], [5.519, 7.661, 10.686], [6.291, 6.683, 9.638], [0.224, 9.252, 5.442], [7.679, 7.527, 9.348], [6.677, 8.81, 7.357], [1.954, 8.219, 12.893], [1.114, 0.074, 5.895], [10.056, 5.0, 5.587], [2.691, 8.866, 8.147], [0.391, 0.531, 7.263], [2.837, 3.938, 9.82], [8.131, 4.588, 12.959], [0.072, 7.45, 7.562], [1.223, 1.496, 5.113], [10.089, 5.958, 9.677], [0.351, 0.804, 12.096], [8.544, 4.627, 5.082], [2.642, 8.894, 9.754], [0.797, 4.043, 5.106], [1.984, 5.678, 15.189], [3.434, 2.932, 5.398], [6.658, 9.909, 9.788], [5.918, 7.465, 6.875], [4.088, 4.281, 7.497], [10.306, 6.548, 5.104], [0.761, 6.013, 11.955], [8.363, 1.619, 7.448], [0.286, 5.98, 8.242], [6.907, 3.67, 12.191], [2.669, 10.062, 5.948], [7.629, 4.997, 15.835], [9.507, 0.617, 8.07], [7.537, 9.067, 8.703], [5.611, 6.534, 8.168], [2.092, 7.518, 5.934], [8.942, 9.605, 8.175], [4.738, 3.371, 6.3], [5.546, 9.856, 12.285], [10.074, 1.105, 9.552], [7.131, 2.637, 7.837], [1.788, 3.089, 7.36], [8.606, 5.627, 11.821], [5.706, 2.26, 7.071], [6.842, 6.506, 5.938], [9.297, 3.643, 13.441], [3.977, 9.674, 10.243], [0.836, 0.73, 10.545], [3.145, 2.815, 10.947], [6.237, 5.178, 10.226], [10.014, 1.638, 15.784], [2.551, 7.418, 10.476], [3.21, 5.908, 12.724], [1.315, 9.702, 10.214], [3.345, 6.013, 14.354], [9.856, 6.454, 11.204], [1.808, 2.898, 5.722], [3.081, 8.616, 6.582], [0.119, 9.27, 19.048], [2.05, 9.013, 23.914], [1.123, 4.279, 17.454], [5.55, 9.011, 23.91], [8.36, 7.614, 19.607], [10.396, 7.467, 19.964], [8.856, 0.307, 20.238], [3.801, 2.614, 23.476], [9.846, 2.603, 18.978], [3.561, 1.668, 19.626], [5.29, 2.556, 19.912], [6.989, 9.198, 17.598], [3.803, 4.083, 22.085], [7.302, 4.082, 22.094], [2.863, 1.141, 16.404], [2.059, 6.57, 23.858], [2.131, 0.117, 20.29], [0.3, 4.086, 22.097], [7.3, 2.609, 23.48], [2.551, 2.858, 15.352], [7.415, 1.286, 17.893], [9.05, 6.569, 23.865], [3.747, 6.429, 19.795], [0.553, 4.264, 19.359], [4.052, 7.396, 14.681], [5.858, 0.07, 20.228], [2.121, 5.217, 20.283], [2.054, 3.762, 23.906], [7.304, 1.357, 21.894], [6.299, 0.332, 16.411], [3.808, 6.611, 21.9], [0.293, 1.36, 21.899], [1.886, 8.201, 16.941], [5.553, 5.2, 22.382], [0.298, 9.332, 22.1], [7.303, 6.61, 21.903], [9.991, 8.216, 15.324], [3.799, 9.331, 22.093], [9.048, 3.76, 23.914], [7.11, 1.92, 19.799], [2.165, 9.298, 18.497], [3.802, 7.862, 23.487], [0.292, 0.982, 19.709], [0.3, 7.865, 23.493], [9.05, 5.201, 22.39], [2.231, 7.805, 19.842], [5.552, 1.317, 23.846], [7.3, 7.862, 23.49], [3.799, 1.356, 21.894], [9.261, 5.255, 20.272], [7.302, 9.329, 22.096], [5.552, 6.567, 23.859], [6.86, 9.006, 19.525], [0.299, 2.613, 23.484], [5.592, 5.415, 20.236], [5.551, 10.445, 22.377], [0.302, 6.612, 21.908], [9.048, 9.012, 23.918], [2.049, 10.448, 22.383], [5.548, 3.759, 23.907], [2.946, 4.3, 16.754], [3.486, 2.699, 17.79], [7.554, 3.738, 18.911], [5.289, 7.825, 19.248], [2.048, 1.321, 23.851], [9.049, 10.449, 22.384], [7.378, 5.606, 19.335], [2.053, 5.202, 22.384], [0.192, 6.325, 18.486], [9.046, 1.318, 23.857], [1.736, 2.607, 19.867], [7.758, 0.053, 15.269], [4.927, 9.465, 15.859], [7.41, 5.42, 14.23], [7.02, 5.926, 17.106], [3.751, 5.831, 17.865], [9.599, 10.018, 16.661], [9.215, 4.943, 16.226], [4.783, 1.419, 15.436], [4.919, 3.026, 13.889], [4.34, 4.897, 15.063], [9.641, 8.006, 11.521], [8.824, 2.856, 17.018], [2.851, 2.942, 12.527], [0.668, 2.46, 13.909], [5.21, 7.458, 16.747], [1.217, 0.616, 17.758], [3.751, 0.148, 18.125], [3.842, 9.531, 13.821], [10.365, 9.198, 13.217], [2.034, 0.226, 14.823], [0.437, 6.588, 16.366]]}, "structure_after_r2SCAN": {"cell_angstrom": [10.5, 10.5, 29.0], "elements": "O Si O Si O O Si Si O Si O Si O O O O Si O O O O Si Si O O O Si O O O O O Si O O O O Si O O O O Si O O Si Si Si O O O Si O O Si O O O O O O Si Si O O O O O Si Si Si Si O O O O O Hf O Hf O Hf O O O O Hf O O O Hf O O O Hf Hf O O O O O Hf O O O Hf O O O O O Hf Hf Hf Hf Hf Hf O O Hf O O O O Hf Hf O Hf O O Hf O Hf O O O O Hf Hf Hf O O O O O O O O La O O La O O Lu O La La O O La La O Lu", "tags": "11000111100000111010100001100110101010001001010000001100100111111111110012121112111122121221121111122122122212211212212221221212222211112212121111111111111111111111", "positions_angstrom": [[2.262, 1.472, 10.118], [6.244, 3.606, 10.567], [5.775, 4.204, 5.343], [0.482, 7.724, 5.986], [7.397, 4.171, 7.353], [4.846, 2.738, 10.724], [5.479, 9.391, 10.729], [2.267, 6.522, 11.794], [7.84, 2.812, 15.695], [7.151, 4.893, 5.906], [1.87, 5.605, 8.222], [2.647, 4.184, 8.232], [4.549, 8.046, 6.244], [10.038, 4.964, 7.218], [7.045, 2.75, 9.453], [5.58, 7.723, 10.753], [6.28, 6.7, 9.657], [0.224, 9.252, 5.442], [7.665, 7.544, 9.366], [6.677, 8.81, 7.357], [2.162, 7.715, 12.862], [1.114, 0.074, 5.895], [10.056, 5.0, 5.587], [2.691, 8.866, 8.147], [0.391, 0.531, 7.263], [2.784, 3.911, 9.809], [8.265, 4.238, 12.775], [0.072, 7.45, 7.562], [1.223, 1.496, 5.113], [10.054, 5.926, 9.641], [0.547, 0.727, 12.062], [8.544, 4.627, 5.082], [2.629, 8.775, 9.748], [0.797, 4.043, 5.106], [2.498, 4.788, 14.715], [3.434, 2.932, 5.398], [6.65, 9.964, 9.73], [5.918, 7.465, 6.875], [4.088, 4.281, 7.497], [10.306, 6.548, 5.104], [0.881, 5.66, 11.795], [8.363, 1.619, 7.448], [0.286, 5.98, 8.242], [6.905, 3.496, 12.082], [2.669, 10.062, 5.948], [8.46, 4.282, 15.587], [9.507, 0.617, 8.07], [7.537, 9.067, 8.703], [5.611, 6.534, 8.168], [2.092, 7.518, 5.934], [8.942, 9.605, 8.175], [4.738, 3.371, 6.3], [5.54, 10.089, 12.168], [10.088, 1.044, 9.561], [7.131, 2.637, 7.837], [1.788, 3.089, 7.36], [8.67, 5.409, 11.748], [5.706, 2.26, 7.071], [6.842, 6.506, 5.938], [9.403, 3.182, 13.011], [3.946, 9.594, 10.24], [0.891, 0.633, 10.488], [3.158, 2.673, 10.762], [6.198, 5.187, 10.239], [10.683, 0.928, 15.414], [2.594, 7.254, 10.352], [3.448, 5.465, 12.266], [1.302, 9.565, 10.229], [3.836, 5.157, 13.832], [9.947, 6.257, 11.22], [1.808, 2.898, 5.722], [3.081, 8.616, 6.582], [0.983, 8.422, 18.661], [2.896, 8.169, 23.481], [1.889, 3.387, 17.055], [6.396, 8.167, 23.477], [9.208, 6.83, 19.222], [11.248, 6.625, 19.542], [9.693, -0.527, 19.782], [4.647, 1.77, 23.043], [10.656, 1.785, 18.64], [4.395, 0.859, 19.199], [6.133, 1.696, 19.499], [7.857, 8.418, 17.151], [4.649, 3.239, 21.652], [8.149, 3.238, 21.661], [3.5, 0.401, 16.073], [2.905, 5.726, 23.426], [2.988, -0.712, 19.871], [1.146, 3.242, 21.665], [8.146, 1.765, 23.048], [3.174, 2.021, 14.958], [8.224, 0.454, 17.424], [9.896, 5.725, 23.433], [4.595, 5.574, 19.309], [1.396, 3.429, 18.959], [4.621, 6.447, 14.344], [6.701, -0.799, 19.793], [2.964, 4.394, 19.845], [2.9, 2.918, 23.473], [8.151, 0.513, 21.462], [7.063, -0.518, 15.883], [4.655, 5.768, 21.467], [1.139, 0.516, 21.467], [2.77, 7.408, 16.496], [6.399, 4.357, 21.949], [1.144, 8.488, 21.667], [8.15, 5.766, 21.47], [10.586, 7.611, 15.213], [4.645, 8.487, 21.66], [9.895, 2.917, 23.481], [7.942, 1.043, 19.371], [3.013, 8.471, 18.08], [4.648, 7.019, 23.054], [1.141, 0.178, 19.338], [1.146, 7.021, 23.061], [9.897, 4.358, 21.957], [3.102, 6.973, 19.397], [6.398, 0.474, 23.413], [8.147, 7.018, 23.057], [4.646, 0.513, 21.461], [10.137, 4.445, 19.859], [8.149, 8.485, 21.663], [6.398, 5.723, 23.427], [7.645, 8.125, 19.048], [1.145, 1.77, 23.051], [6.395, 4.581, 19.825], [6.398, 9.601, 21.944], [1.149, 5.768, 21.475], [9.895, 8.169, 23.485], [2.895, 9.605, 21.95], [6.394, 2.916, 23.474], [3.679, 3.491, 16.292], [4.256, 1.957, 17.402], [8.374, 2.901, 18.608], [6.091, 6.962, 18.708], [2.895, 0.478, 23.418], [9.895, 9.605, 21.951], [8.225, 4.783, 19.019], [2.9, 4.358, 21.951], [1.022, 5.516, 18.04], [9.893, 0.475, 23.424], [2.568, 1.786, 19.49], [8.538, -0.722, 14.715], [5.905, 8.47, 15.322], [7.854, 4.994, 14.225], [8.032, 5.169, 16.949], [4.581, 4.991, 17.366], [10.248, 9.281, 16.582], [10.088, 4.156, 15.681], [5.414, 0.494, 15.1], [5.107, 1.888, 13.298], [4.834, 3.964, 14.363], [9.792, 7.78, 11.64], [9.564, 2.095, 16.743], [2.944, 2.621, 12.346], [0.926, 2.437, 13.785], [6.126, 6.473, 16.16], [1.97, -0.176, 17.421], [4.539, -0.644, 17.691], [4.245, 8.61, 13.66], [10.596, 9.083, 13.234], [2.703, -0.631, 14.603], [1.193, 5.988, 15.959]]}, "run_times": ["melt and quench of 2 cells with the learned potential PET-MAD, 64 runs (164 atoms): 2,238 to 6,788 s each on 4 vCPUs (AMD EPYC, Intel Xeon).", "r²SCAN relaxation, 128 runs (164 atoms): 142 to 1,430 s each on 16 vCPUs (AMD EPYC, Intel Xeon).", "HSE06 single point, 4 runs (164 atoms): 454 to 847 s each on 16 vCPUs (AMD EPYC, Intel Xeon)."]}